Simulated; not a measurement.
{"formula": "C9H13N5S2", "space_group": "P-1", "property": "spin–orbit splittings at the band edges", "method": {"name": "r²SCAN with spin–orbit coupling", "program": "dft", "known_error": "In our tests on 11 semiconductors with no atom heavier than tellurium, r²SCAN's split-off energies were typically 5% under the measured ones (in Carrier and Wei, arXiv:cond-mat/0403409), while its gaps are usually too narrow, and its spin splittings have had only one test against measurement (Sakano et al., arXiv:1205.3005)."}, "notes": ["The bands, and so the gap, were made self-consistent with spin–orbit coupling, with no atom moved.", "The crystal has an inversion, which with time reversal keeps every level twofold, so no band's spins are split.", "Coordinates of k are in the reciprocal axes of the conventional cell.", "The remaining notes are on the crystal's structure and ground state.", "In a crystal of molecules, the gap in r²SCAN+rVV10 was typically 35 to 45% narrower than by G₀W₀ in our tests."], "structure": {"cell": {"a": 5.807, "b": 9.292, "c": 10.934, "alpha": 89.26, "beta": 73.73, "gamma": 75.2}, "sites": [["C", "2i", 0.0314, 0.2321, 0.3378], ["C", "2i", 0.0994, 0.0767, 0.3208], ["C", "2i", 0.1273, 0.6124, 0.0715], ["C", "2i", 0.1538, 0.6906, 0.7135], ["C", "2i", 0.1666, 0.9201, 0.8015], ["C", "2i", 0.1843, 0.1491, 0.9115], ["C", "2i", 0.2594, 0.7653, 0.7829], ["C", "2i", 0.2739, 0.5984, 0.3575], ["C", "2i", 0.3495, 0.8421, 0.3841], ["H", "2i", 0.0134, 0.5519, 0.1381], ["H", "2i", 0.0595, 0.8129, 0.331], ["H", "2i", 0.1171, 0.2881, 0.3917], ["H", "2i", 0.1334, 0.8261, 0.1354], ["H", "2i", 0.1114, 0.5633, 0.3525], ["H", "2i", 0.1296, 0.582, 0.9753], ["H", "2i", 0.2176, 0.5701, 0.6977], ["H", "2i", 0.3158, 0.5802, 0.0798], ["H", "2i", 0.3242, 0.5598, 0.4436], ["H", "2i", 0.3556, 0.0533, 0.4216], ["H", "2i", 0.4011, 0.9408, 0.9075], ["H", "2i", 0.4065, 0.7075, 0.8226], ["H", "2i", 0.4302, 0.5487, 0.2745], ["N", "2i", 0.0053, 1.0038, 0.2511], ["N", "2i", 0.0328, 0.7713, 0.1], ["N", "2i", 0.2123, 0.759, 0.3576], ["N", "2i", 0.2579, -0.0002, 0.875], ["N", "2i", 0.2738, 0.9936, 0.3768], ["S", "2i", 0.368, 0.2248, 0.972], ["S", "2i", 0.3925, 0.2317, 0.5698]], "relaxed_in": "r²SCAN+rVV10", "starting_structure": "a measured one from the Crystallography Open Database"}, "values": {"r²SCAN_gap_without_the_coupling_eV": 3.04, "r²SCAN_gap_with_the_coupling_eV": 3.04, "valence_top_at": "zone-boundary point k = (0, 0.5, −0.5)", "conduction_bottom_at": "zone-boundary point k = (0.5, 0.5, 0.5)", "valence_spin_splitting_meV": 0, "valence_spin_splitting_coefficient_α_eV_Å": 0, "conduction_spin_splitting_meV": 0, "conduction_spin_splitting_coefficient_α_eV_Å": 0}, "ground_state": {"method": "r²SCAN+rVV10", "program": "dft", "energy_above_hull_meV_per_atom": 137, "magnetic_order": "none"}, "notes_on_the_results": {"notes": ["Without the coupling, neither edge is a threefold level that lies clear of the other bands, so no split-off energy is given."]}, "run_times": {"this_property": ["r²SCAN single point, 2 runs (58 atoms): 14 s (24 k-points) and 36 s (84 k-points) on 16 vCPUs (Intel Xeon).", "r²SCAN single point with band energies, 3 runs (58 atoms, 24 k-points): from 15 s (bands at 15 k-points) to 34 s (bands at 59 k-points) on 16 vCPUs (Intel Xeon), summing to 77 s.", "r²SCAN+SOC single point with band energies (58 atoms, 24 k-points, with a search for the band edges over many further k-points): 35 s on 16 vCPUs (Intel Xeon).", "Together these used 43 vCPU-minutes."]}}